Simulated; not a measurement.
{"formula": "NbCo2P", "space_group": "Pnma", "property": "Bader charges", "method": {"name": "r²SCAN, with Bader's analysis of the density", "program": "our DFT code", "known_error": "In our tests on over 100 crystals, our DFT code's and VASP's mean charges of an element differed by 0.01 e in the median, and by about 0.3 e at most, in perchlorates, where our DFT code's match a calculation with all the electrons."}, "notes": ["A Bader charge is not an oxidation state: in a salt it's usually smaller, and in an alloy it also counts how the atoms share the space.", "Our own script averages the atoms' charges, and gives any maximum of the density on a bond between two like atoms of a non-metal or metalloid to those atoms.", "Electrons between the atoms, as in an electride, count as an atom's unless the density has a maximum there.", "The remaining notes are on the crystal's structure and ground state.", "r²SCAN puts the magnetic metals Cr, Fe and Co too low in energy beside many of their compounds, so one that has been made can seem unstable, most of all where that element is among its competing phases.", "r²SCAN can give a metal moments that are too large, or that the real one lacks, and can choose the wrong order."], "values": {"mean_charges_e": {"Nb": 1.34, "Co": -0.22, "P": -0.89}, "mean_basin_volumes_Å3": {"Nb": 12.8, "Co": 11.2, "P": 13.1}}, "structure": {"cell": {"a": 13.061, "b": 6.27, "c": 4.731}, "sites": [["Nb", "4c", 0.1084, 0.25, 0.2492], ["Nb", "4c", 0.3599, 0.25, 0.5226], ["Co", "8d", 0.0352, 0.0498, 0.7523], ["Co", "8d", 0.2143, 0.5505, 0.5389], ["P", "4c", 0.1801, 0.25, 0.766], ["P", "4c", 0.4295, 0.25, 0.0153]], "relaxed_in": "r²SCAN", "starting_structure": "a calculated one from the Alexandria database"}, "ground_state": {"method": "r²SCAN", "program": "our DFT code", "energy_above_hull_meV_per_atom": 99, "magnetic_order": "antiferromagnetic"}, "run_times": {"this_property": ["Our DFT code, r²SCAN single point with Bader charges (32 atoms, 240 k-points, spin-polarised): 26 min on 16 vCPUs (Intel Xeon)."]}}